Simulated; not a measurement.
{"formula": "CaHfAsP", "space_group": "R3m", "property": "orbital make-up of the electronic states", "method": {"name": "r²SCAN, with Löwdin's projections of the states", "program": "our DFT code", "known_error": "In our tests on 61 crystals, our DFT code and VASP agreed within 0.05 eV on a centre and 1 point on a share nine times in ten, but another choice of orbitals often changes a share by 10 to 60% of itself, and typically moves a centre by 0.1 eV, or by 0.3 for an early metal's d and 0.7 for a metal's p."}, "notes": ["Our DFT code projects the states on free atoms' orbitals, made orthogonal by Löwdin's method, and our own script averages over energy, so counts and shares are approximate.", "A shell's centre is the mean energy of the middle 80% of its filled states, over all its element's atoms, and its marks are the means around their 10% and 90% points. Its count includes its share of the bonds, so a formally empty shell has one too.", "Energies are from the Fermi level, and states are counted down to −17 eV. A shell may have gaps between its marks, so its centre is a mean and needn't be a level. Weight in a distant band can pull a mark far out, and the centre too.", "Densities of states are of both spins, and are converged to about 5%, except beside narrow peaks and in dips. Those at the Fermi level are averaged over about 0.1 eV, so beside a steep edge they take in its tail.", "The rest of the states lies in shells that aren't named, such as most elements' outer s, or in no orbital, as between the atoms. Most metals' empty p shells aren't projected on, so their neighbours' counts and shares take in part of that weight.", "The empty d shell of Ca is projected on for the shares, and not for the counts.", "The d shell of Ca is wide enough to take in part of the neighbours' states, so its weight at the Fermi level can be too high.", "These states are calculated without spin–orbit coupling, which would split Hf 5d."], "values": {"filled_shells": {"Hf 5d": {"electrons_per_atom": 2.8, "centre_eV": null, "lower_mark_eV": null, "upper_mark_eV": -1.5}, "As 4s": {"electrons_per_atom": 1.6, "centre_eV": -10.61, "lower_mark_eV": -11.4, "upper_mark_eV": -8.6}, "As 4p": {"electrons_per_atom": 4.3, "centre_eV": -2.47, "lower_mark_eV": -4.2, "upper_mark_eV": -1.0}, "P 3p": {"electrons_per_atom": 4.3, "centre_eV": -2.75, "lower_mark_eV": -4.3, "upper_mark_eV": -1.2}}, "states_at_the_fermi_level_per_eV_per_atom": 0.11, "mean_states_per_eV_per_atom_in_ranges_from_the_fermi_level": {"−1.5 to 0 eV": 0.35, "−0.3 to 0 eV": 0.1, "0 to 0.3 eV": 0.11, "0 to 1.5 eV": 0.29}, "shares_at_the_fermi_level_percent": {"Hf 5d": 36, "As 4p": 23, "P 3p": 19, "Ca 3d": 17, "the rest": 4}, "states_at_the_fermi_level_per_eV_per_atom_of_its_element": {"Ca 3d": 0.074, "Hf 5d": 0.15, "As 4s": 0.001, "As 4p": 0.098, "P 3p": 0.08}}, "structure": {"cell": {"a": 3.883, "c": 20.05}, "sites": [["Ca", "3a", 0, 0, 0], ["Hf", "3a", 0, 0, 0.4953], ["As", "3a", 0, 0, 0.2395], ["P", "3a", 0, 0, 0.7576]], "relaxed_in": "r²SCAN", "starting_structure": "a calculated one from the Alexandria database"}, "ground_state": {"method": "r²SCAN", "program": "our DFT code", "energy_above_hull_meV_per_atom": 2, "magnetic_order": "none"}, "notes_on_the_results": {"notes": ["Part of Hf 5d lies far down, among the s bands, which pull its lower mark down to −9.2 eV, and can pull its centre too, which comes out at −3.37 eV, so neither is given as a value.", "Within 1.5 eV of the Fermi level the density of states, per eV and atom and averaged over about 0.1 eV, is highest (0.78) at −1.30 eV. Within 1.5 eV of the Fermi level it is lowest (0.10) at −0.10 eV."]}, "run_times": {"this_property": ["Our DFT code, r²SCAN single point with density of states, 2 runs (4 atoms, 11×11×11 k-mesh, 20×20×20 k-mesh for the density of states): 24 to 31 s each on 16 vCPUs (AMD EPYC).", "Of these, the runs added for the analysis of the shells (methods run: r²SCAN) used 6.4 vCPU-minutes.", "Of these, the runs added for the analysis of the Fermi level (methods run: r²SCAN) used 8.3 vCPU-minutes.", "A calculation may also rest on runs that weren't added for it."]}}